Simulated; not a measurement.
{"formula": "C11H15ClN4O2", "space_group": "P-1", "property": "band gap", "method": {"name": "HSE06, without phonons or spin–orbit coupling, but for the values that name the coupling", "program": "dft", "known_error": ""}, "notes": ["Coordinates of k are in the reciprocal axes of the conventional cell."], "values": {"band_gap_eV": 3.09, "gap_type": "indirect, but nearly direct", "valence_top_at": "zone-boundary point k = (0.5, −0.5, 0)", "conduction_bottom_at": "zone-boundary point k = (0.5, 0.5, 0.5)", "least_direct_gap_eV": 3.1, "least_direct_gap_at": "zone-boundary point k = (0.5, −0.5, 0)", "band_gap_with_spin_orbit_eV": 3.09}, "structure": {"cell": {"a": 5.029, "b": 9.362, "c": 12.948, "alpha": 73.23, "beta": 80.97, "gamma": 88.92}, "sites": [["C", "2i", 0.0133, 0.102, 0.2651], ["C", "2i", 0.0615, 0.9759, 0.35], ["C", "2i", 0.2527, 0.998, 0.4127], ["C", "2i", 0.2931, 0.7716, 0.1271], ["C", "2i", 0.3004, 0.2438, 0.3182], ["C", "2i", 0.2929, 0.6446, 0.2326], ["C", "2i", 0.3217, 0.4696, 0.863], ["C", "2i", 0.3289, 0.3441, 0.9679], ["C", "2i", 0.3989, 0.5029, 0.2068], ["C", "2i", 0.419, 0.6054, 0.6172], ["C", "2i", 0.4281, 0.2013, 0.9427], ["H", "2i", 0.0905, 0.6221, 0.28], ["H", "2i", 0.1303, 0.3263, 0.0186], ["H", "2i", 0.1498, 0.7443, 0.0795], ["H", "2i", 0.18, 0.4383, 0.8166], ["H", "2i", 0.2274, 0.6595, 0.6293], ["H", "2i", 0.222, 0.8732, 0.147], ["H", "2i", 0.2508, 0.573, 0.8798], ["H", "2i", 0.2607, 0.4666, 0.1617], ["H", "2i", 0.2871, 0.1637, 0.8988], ["H", "2i", 0.3082, 0.9042, 0.4766], ["H", "2i", 0.3805, 0.4872, 0.6299], ["H", "2i", 0.4194, 0.6789, 0.2831], ["H", "2i", 0.4331, 0.112, 0.0186], ["H", "2i", 0.4652, 0.3764, 0.0161], ["H", "2i", 0.4815, 0.3453, 0.4663], ["O", "2i", 0.0163, 0.7313, 0.4505], ["O", "2i", 0.2587, 0.1859, 0.6651], ["N", "2i", 0.0675, 0.1679, 0.6205], ["N", "2i", 0.1309, 0.2309, 0.2491], ["N", "2i", 0.3697, 0.1275, 0.3994], ["N", "2i", 0.408, 0.3781, 0.306], ["Cl", "2i", 0.1972, 0.9031, 0.8279]], "relaxed_in": "r²SCAN+rVV10", "starting_structure": "a measured one from the Crystallography Open Database"}, "ground_state": {"method": "r²SCAN+rVV10", "program": "dft", "energy_above_hull_meV_per_atom": 313, "band_gap_eV": 2.29, "magnetic_order": "none"}, "notes_on_the_results": {"notes": ["At their nearest, the two edges' k-points lie 0.26 Å⁻¹ apart.", "Spin–orbit coupling doesn't change the gap in r²SCAN on this structure, and so is taken not to change HSE06's."]}, "run_times": {"this_property": ["HSE06 single point with band energies (66 atoms, 20 k-points, bands at 6 k-points): 49 s on 32 vCPUs (Intel Xeon).", "r²SCAN single point, 2 runs (66 atoms): 10 s (20 k-points) and 32 s (84 k-points) on 16 vCPUs (Intel Xeon).", "r²SCAN single point with band energies, 2 runs (66 atoms, 20 k-points): 15 s (bands at 29 k-points) and 19 s (bands at 82 k-points) on 16 vCPUs (Intel Xeon).", "r²SCAN+SOC single point with band energies (66 atoms, 20 k-points, with a search for the band edges over many further k-points): 44 s on 16 vCPUs (Intel Xeon).", "Together these used 58 vCPU-minutes.", "Of these, the runs added for a study of the band edges with spin–orbit coupling (methods run: r²SCAN, r²SCAN+SOC) used 32 vCPU-minutes.", "A calculation may also rest on runs that weren't added for it."]}}